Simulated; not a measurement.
{"formula": "La2Cu2Al", "space_group": "P4/mbm", "property": "Bader charges", "method": {"name": "r²SCAN, with Bader's analysis of the density", "program": "our DFT code", "known_error": "In our tests on over 100 crystals, our DFT code's and VASP's mean charges of an element differed by 0.01 e in the median, and by about 0.3 e at most, in perchlorates, where our DFT code's match a calculation with all the electrons."}, "notes": ["A Bader charge is not an oxidation state: in a salt it's usually smaller, and in an alloy it also counts how the atoms share the space.", "Our own script averages the atoms' charges, and gives any maximum of the density on a bond between two like atoms of a non-metal or metalloid to those atoms.", "Electrons between the atoms, as in an electride, count as an atom's unless the density has a maximum there."], "structure": {"cell": {"a": 7.627, "c": 3.989}, "sites": [["La", "4g", 0.1834, 0.6834, 0], ["Cu", "4h", 0.3827, 0.8827, 0.5], ["Al", "2b", 0, 0, 0.5]], "relaxed_in": "r²SCAN", "starting_structure": "a calculated one from the Alexandria database"}, "values": {"mean_charges_e": {"La": 1.28, "Cu": -0.97, "Al": -0.62}, "mean_basin_volumes_Å3": {"La": 23.5, "Cu": 21.0, "Al": 27.0}}, "ground_state": {"method": "r²SCAN", "program": "our DFT code", "energy_above_hull_meV_per_atom": 45, "magnetic_order": "none"}, "notes_on_the_results": {"notes": ["The remaining notes are on the crystal's structure and ground state.", "Another structure of this formula, one from Alexandria in space group Immm, lies 36 meV per atom below the crystal."]}, "run_times": {"this_property": ["Our DFT code, r²SCAN single point with Bader charges (10 atoms, 400 k-points): 36 s on 4 vCPUs (Intel Xeon)."]}}